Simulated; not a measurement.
{"series": "Os in conducting borides, oxides and phosphides, on a metal's site", "what_changes": "the host", "about": "These values are gathered from the members' own records, and the series may have further members that aren't given here. A pair of members is compared in the methods that have both. The methods disagree on it if two put it in opposite orders, each by more than any stated margin, and it's otherwise too close to tell if one is within that margin. Signs are counted likewise. A percentage is null where the mean size is within the margin. Agreement between methods doesn't show that they're right.", "quantities": [{"quantity": "the solution energy from the guest's element, with the replaced atom going to its own pure element, in eV", "methods_and_checks": [{"for": ["TiB₂ (Ti site)", "ZrB₂ (Zr site)", "NbB₂ (Nb site)", "MoP (Mo site)", "HfB₂ (Hf site)", "TaB₂ (Ta site)", "IrO₂ (Ir site)"], "about": "Calculated in the DFT code at 0 K, at r²SCAN's structures, which began from a learned potential's search. The other methods are single points. These solution energies haven't been checked against measurements."}, {"for": ["RuO₂ (Ru site)"], "about": "The other methods are single points. These solution energies haven't been checked against measurements."}], "members": [{"member": "TiB₂ (Ti site)", "note": "Its own record lists a doubt.", "r²SCAN": 4.65, "PBEsol": 4.44, "RPBE": 4.3, "optB86b-vdW": 4.46}, {"member": "ZrB₂ (Zr site)", "note": "Its own record lists a doubt.", "r²SCAN": 5.34, "PBEsol": 5.16, "RPBE": 4.96, "optB86b-vdW": 5.12}, {"member": "NbB₂ (Nb site)", "note": "Its own record lists a doubt.", "r²SCAN": 3.59, "PBEsol": 3.71, "RPBE": 3.44, "optB86b-vdW": 3.59}, {"member": "MoP (Mo site)", "r²SCAN": 1.48, "PBEsol": 1.58, "RPBE": 1.49, "optB86b-vdW": 1.55}, {"member": "RuO₂ (Ru site)"}, {"member": "HfB₂ (Hf site)", "note": "Its own record lists a doubt.", "r²SCAN": 5.5, "PBEsol": 5.32, "RPBE": 5.08, "optB86b-vdW": 5.25}, {"member": "TaB₂ (Ta site)", "note": "Its own record lists a doubt.", "r²SCAN": 3.3, "PBEsol": 3.43, "RPBE": 3.06, "optB86b-vdW": 3.25}, {"member": "IrO₂ (Ir site)", "r²SCAN": -0.54, "PBEsol": -0.5, "RPBE": -0.52, "optB86b-vdW": -0.56}]}, {"quantity": "the migration barrier of the guest and a vacancy as a pair, along the easiest direction, in eV", "methods_and_checks": [{"for": ["TiB₂ (Ti site)", "ZrB₂ (Zr site)", "NbB₂ (Nb site)", "MoP (Mo site)", "HfB₂ (Hf site)", "TaB₂ (Ta site)", "IrO₂ (Ir site)"], "about": "Calculated in the DFT code at 0 K, at r²SCAN's structures, which began from a learned potential's search. The other methods are single points. In compounds, activation energies were on average 51% off the measured ones, and 9 of 10 were too high. That misses our mark for the values."}, {"for": ["RuO₂ (Ru site)"], "about": "The other methods are single points. In compounds, activation energies were on average 51% off the measured ones, and 9 of 10 were too high. That misses our mark for the values."}], "members": [{"member": "TiB₂ (Ti site)", "note": "Its own record lists a doubt.", "r²SCAN": 5.88, "PBEsol": 6.19, "RPBE": 5.64, "optB86b-vdW": 5.83}, {"member": "ZrB₂ (Zr site)", "note": "Its own record lists a doubt.", "r²SCAN": 5.14, "PBEsol": 5.45, "RPBE": 5.07, "optB86b-vdW": 5.24}, {"member": "NbB₂ (Nb site)", "note": "Its own record lists a doubt.", "r²SCAN": 4.54, "PBEsol": 4.93, "RPBE": 4.47, "optB86b-vdW": 4.57}, {"member": "MoP (Mo site)", "r²SCAN": 3.98, "PBEsol": 4.09, "RPBE": 3.79, "optB86b-vdW": 3.93}, {"member": "RuO₂ (Ru site)"}, {"member": "HfB₂ (Hf site)", "note": "A host atom's hop limits the path, and atoms can take wrong sites well under its top. Cycles with two host atoms on wrong sites weren't tried, so the barrier is an upper bound. Its own record lists a doubt.", "r²SCAN": 5.59, "PBEsol": 5.85, "RPBE": 5.36, "optB86b-vdW": 5.59}, {"member": "TaB₂ (Ta site)", "note": "Its own record lists a doubt.", "r²SCAN": 4.56, "PBEsol": 4.81, "RPBE": 4.36, "optB86b-vdW": 4.45}, {"member": "IrO₂ (Ir site)", "r²SCAN": 5.2, "PBEsol": 5.12, "RPBE": 4.52, "optB86b-vdW": 4.93}]}, {"quantity": "the activation energy at a fixed concentration of vacancies, in eV", "methods_and_checks": [{"for": ["TiB₂ (Ti site)", "ZrB₂ (Zr site)", "NbB₂ (Nb site)", "MoP (Mo site)", "HfB₂ (Hf site)", "TaB₂ (Ta site)", "IrO₂ (Ir site)"], "about": "Calculated in the DFT code at 0 K, at r²SCAN's structures, which began from a learned potential's search. The other methods are single points. In compounds, activation energies were on average 51% off the measured ones, and 9 of 10 were too high. That misses our mark for the values."}, {"for": ["RuO₂ (Ru site)"], "about": "The other methods are single points. In compounds, activation energies were on average 51% off the measured ones, and 9 of 10 were too high. That misses our mark for the values."}], "members": [{"member": "TiB₂ (Ti site)", "note": "Its own record lists a doubt.", "r²SCAN": 4.97, "PBEsol": 5.25, "RPBE": 4.76, "optB86b-vdW": 4.93}, {"member": "ZrB₂ (Zr site)", "note": "Its own record lists a doubt.", "r²SCAN": 4.31, "PBEsol": 4.58, "RPBE": 4.25, "optB86b-vdW": 4.4}, {"member": "NbB₂ (Nb site)", "note": "Its own record lists a doubt.", "r²SCAN": 4.52, "PBEsol": 4.83, "RPBE": 4.43, "optB86b-vdW": 4.51}, {"member": "MoP (Mo site)", "r²SCAN": 3.75, "PBEsol": 3.87, "RPBE": 3.57, "optB86b-vdW": 3.71}, {"member": "RuO₂ (Ru site)"}, {"member": "HfB₂ (Hf site)", "note": "A host atom's hop limits the path, and atoms can take wrong sites well under its top. Cycles with two host atoms on wrong sites weren't tried, so the barrier is an upper bound. Its own record lists a doubt.", "r²SCAN": 4.73, "PBEsol": 4.97, "RPBE": 4.54, "optB86b-vdW": 4.74}, {"member": "TaB₂ (Ta site)", "note": "Its own record lists a doubt.", "r²SCAN": 4.42, "PBEsol": 4.72, "RPBE": 4.23, "optB86b-vdW": 4.37}, {"member": "IrO₂ (Ir site)", "r²SCAN": 4.66, "PBEsol": 4.65, "RPBE": 4.03, "optB86b-vdW": 4.51}]}, {"quantity": "the binding energy of the lowest pair of the guest and a vacancy, positive where they attract, in eV", "methods_and_checks": [{"for": ["TiB₂ (Ti site)", "ZrB₂ (Zr site)", "NbB₂ (Nb site)", "MoP (Mo site)", "HfB₂ (Hf site)", "TaB₂ (Ta site)", "IrO₂ (Ir site)"], "about": "Calculated in the DFT code at 0 K, at r²SCAN's structures, which began from a learned potential's search. The other methods are single points. In compounds, activation energies were on average 51% off the measured ones, and 9 of 10 were too high. That misses our mark for the values."}, {"for": ["RuO₂ (Ru site)"], "about": "The other methods are single points. In compounds, activation energies were on average 51% off the measured ones, and 9 of 10 were too high. That misses our mark for the values."}], "members": [{"member": "TiB₂ (Ti site)", "note": "Its own record lists a doubt.", "r²SCAN": 0.92, "PBEsol": 0.93, "RPBE": 0.88, "optB86b-vdW": 0.9}, {"member": "ZrB₂ (Zr site)", "note": "Its own record lists a doubt.", "r²SCAN": 0.84, "PBEsol": 0.87, "RPBE": 0.83, "optB86b-vdW": 0.84}, {"member": "NbB₂ (Nb site)", "note": "Its own record lists a doubt.", "r²SCAN": 0.02, "PBEsol": 0.1, "RPBE": 0.04, "optB86b-vdW": 0.06}, {"member": "MoP (Mo site)", "r²SCAN": 0.23, "PBEsol": 0.22, "RPBE": 0.22, "optB86b-vdW": 0.22}, {"member": "RuO₂ (Ru site)"}, {"member": "HfB₂ (Hf site)", "note": "A host atom's hop limits the path, and atoms can take wrong sites well under its top. Cycles with two host atoms on wrong sites weren't tried, so the barrier is an upper bound. Its own record lists a doubt.", "r²SCAN": 0.85, "PBEsol": 0.88, "RPBE": 0.82, "optB86b-vdW": 0.85}, {"member": "TaB₂ (Ta site)", "note": "Its own record lists a doubt.", "r²SCAN": 0.14, "PBEsol": 0.09, "RPBE": 0.13, "optB86b-vdW": 0.08}, {"member": "IrO₂ (Ir site)", "r²SCAN": 0.55, "PBEsol": 0.47, "RPBE": 0.49, "optB86b-vdW": 0.42}]}]}